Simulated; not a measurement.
{"formula": "Mo6Co7", "space_group": "R-3m", "property": "relaxed structure and formation energy", "method": {"name": "r²SCAN", "program": "dft", "known_error": "On magnetic metals in our tests, it missed measured formation enthalpies by 0.08 eV per atom and volumes by 2% on average."}, "notes": ["A learned potential took the relaxation's first steps, and DFT finished it. No distortion of lower symmetry was looked for, except any that an order of spins or orbitals brings, so the crystal may be unstable against one.", "The hull is built from a list of measured and predicted phases of these elements, in the same method. Most of those were relaxed by a learned potential and then loosely by DFT, which in a few left the potential's cell as it was.", "In our tests the cohesive energies of 22 transition metals missed by 0.4 eV per atom on average, and a compound carries its elements' errors in proportion.", "The states at the Fermi level are averaged over about 0.1 eV.", "A label such as Mo1 counts that element's sites, in the structure's order.", "The formation energy is relative to bcc Mo and ferromagnetic fcc Co (lower in r²SCAN than its usual form).", "Our list of phases has no other structure of this formula, so none was compared.", "r²SCAN puts the magnetic metals Cr, Fe and Co too low in energy beside many of their compounds, so one that has been made can seem unstable, most of all where that element is among its competing phases. In our tests, the formation energies of CoSb, Co₂P, Zr₂Co, HfCo₂, FeGe, FeSi and Cr₃Si lay about 0.1 to 0.2 eV per atom above measured ones, but those of Pt's alloys with Cr or Fe (CrPt₃, FePt, FePt₃ and Fe₃Pt) lay about as far below.", "r²SCAN can give a metal moments that are too large, or that the real one lacks, and can choose the wrong order."], "caution": "Some of these results are doubtful; see the notes after them.", "values": {"formation_energy_eV_per_atom": 0.083, "energy_above_hull_meV_per_atom": 83, "cohesive_energy_eV_per_atom": 5.06, "band_gap_eV": 0.0, "states_at_fermi_level_per_eV_per_atom": 0.85, "unenhanced_sommerfeld_coefficient_mJ_per_K2_per_mol_of_atoms": 2.01, "density_g_per_cm3": 9.84, "volume_Å3_per_atom": 12.83, "magnetic_order": "ferromagnetic", "kind_of_order_is_decided_in_this_method": false, "net_moment_μB_per_formula_unit": 11.6, "dimensions_of_bonding": 3, "is_polar": false, "nearest_neighbours_Å": {"Co–Co": 2.36, "Mo–Mo": 2.41, "Mo–Co": 2.63}, "neighbours": {"Mo1": "6 Co (3 at 2.69 and 3 at 2.70 Å) and 9 Mo (3 at 2.75 and 6 at 3.00 Å)", "Mo2": "12 Co (3 at 2.68, 3 at 2.77 and 6 at 2.85 Å) and 4 Mo (1 at 2.68 and 3 at 2.84 Å)", "Mo3": "8 Mo (1 at 2.41, 1 at 2.68 and 6 at 3.00 Å) and 6 Co at 2.63 Å", "Co1": "6 Co at 2.38 Å and 6 Mo at 2.77 Å [icosahedron]", "Co2": "5 Co (2 at 2.36, 1 at 2.38 and 2 at 2.40 Å) and 7 Mo at 2.63 to 2.85 Å [icosahedron]"}, "lowest_mixture_of_other_formulas": [{"formula": "Co", "share_of_atoms": 0.538}, {"formula": "Mo", "share_of_atoms": 0.462}], "energy_above_that_mixture_meV_per_atom": 83}, "measured": ["Measured at an unlisted temperature: a = 4.762 Å and c = 25.615 Å (Acta Crystallographica 15, 543, 1962; COD 2310288). The relaxed volume is 0.5% smaller. In the measured cell, the relaxed fractional coordinates put every atom within 0.04 Å of its measured place.", "Measured: volume 12.90 Å³/atom (diffraction)."], "structure": {"cell": {"a": 4.756, "c": 25.549}, "sites": [["Mo", "6c", 0, 0, 0.1666], ["Mo", "6c", 0, 0, 0.3479], ["Mo", "6c", 0, 0, 0.4529], ["Co", "3a", 0, 0, 0], ["Co", "18h", 0.1681, 0.8319, 0.9243]], "relaxed_in": "r²SCAN", "before_relaxation": {"source": "a measured one from the Crystallography Open Database", "space_group": "R-3m", "cell": {"a": 4.762, "c": 25.615}, "sites": [["Mo", "6c", 0, 0, 0.1655], ["Mo", "6c", 0, 0, 0.3483], ["Mo", "6c", 0, 0, 0.4518], ["Co", "3a", 0, 0, 0], ["Co", "18h", 0.1666, 0.8334, 0.9229]]}}, "notes_on_the_results": {"notes": ["The relaxed crystal is itself among the listed phases, one from the Materials Project, and the Materials Project or the COD lists a sample in its space group.", "The magnetic order is undecided, since the lowest states are too close to rank with confidence."]}, "run_times": {"relaxation_and_ground_state": ["r²SCAN single point, 4 runs (13 atoms): from 13 s (256 k-points, light settings) to 1.9 min (256 k-points, spin-polarised, light settings) on 4 vCPUs (AMD EPYC), summing to 3.0 min.", "r²SCAN single point, 21 runs (spin-polarised): from 14 s (26 atoms, 128 k-points, light settings) to 4.5 min (13 atoms, 256 k-points, light settings) on 16 vCPUs, summing to 27 min.", "r²SCAN relaxation, 4 runs: from 23 s (13 atoms, 256 k-points, 6 steps) to 2.5 min (13 atoms, 256 k-points, spin-polarised, 8 steps) on 16 vCPUs, summing to 6.1 min.", "r²SCAN single point, with its SCF unconverged (13 atoms, 256 k-points, spin-polarised, light settings): 3.5 min on 4 vCPUs (AMD EPYC).", "r²SCAN single point with band energies (13 atoms, 578 k-points, bands at 154 k-points, spin-polarised): 81 s on 16 vCPUs (Intel Xeon).", "Together these used 9.7 vCPU-hours."]}}